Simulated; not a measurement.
{"formula": "Tl2PbI4", "space_group": "C2/m", "property": "relaxed structure and formation energy", "method": {"name": "r²SCAN+rVV10", "program": "dft"}, "notes": ["The values with spin–orbit coupling rest on a further run, with no atom moved. All the others leave it out. In our tests on four compounds of Pb, formation energies lay 0.12 eV per atom below measured enthalpies on average without the coupling, and 0.03 below with it.", "The hull is built from a list of measured and predicted phases of these elements, in the same method. Most of those were relaxed by a learned potential and then loosely by DFT, which in a few left the potential's cell as it was.", "Without spin–orbit coupling, which lowers free atoms of Tl, Pb, Bi and Po, the cohesive energy is too high.", "A label such as I1 counts that element's sites, in the structure's order.", "The formation energy is relative to hcp Tl, fcc Pb and solid I₂.", "Without spin–orbit coupling, the gap in r²SCAN+rVV10 of a halide of Tl or Pb is typically about 10% too narrow.", "With spin–orbit coupling a gap in r²SCAN+rVV10 is usually too narrow, so it needn't be nearer the real one than the gap without."], "caution": "Some of these results are doubtful; see the notes after them.", "values": {"formation_energy_eV_per_atom": -0.713, "energy_above_hull_meV_per_atom": 22, "cohesive_energy_eV_per_atom": 2.66, "band_gap_eV": 2.07, "gap_is_direct": true, "least_direct_gap_eV": 2.07, "density_g_per_cm3": 6.52, "volume_Å3_per_atom": 40.9, "magnetic_order": "none", "formation_energy_with_spin_orbit_eV_per_atom": -0.626, "band_gap_with_spin_orbit_eV": 1.52, "least_direct_gap_with_spin_orbit_eV": 1.52, "dimensions_of_bonding": 3, "is_polar": false, "nearest_neighbours_Å": {"Pb–I": 3.19, "Tl–I": 3.51}, "neighbours": {"Tl": "7 I at 3.51 to 3.60 Å and 1 Tl at 3.58 Å", "Pb": "6 I (2 at 3.19 and 4 at 3.22 Å) [PbI₆ octahedron]", "I1": "1 Pb at 3.19 Å and 4 Tl (2 at 3.56 and 2 at 3.60 Å)", "I2": "2 Pb at 3.22 Å and 3 Tl (2 at 3.51 and 1 at 3.57 Å)"}, "lowest_mixture_of_other_formulas": [{"formula": "Tl4PbI6", "space_group": "Pbam", "share_of_atoms": 0.524, "formation_energy_eV_per_atom": -0.736, "structure_is_from": "the Materials Project"}, {"formula": "TlPbI3", "space_group": "Cmcm", "share_of_atoms": 0.476, "formation_energy_eV_per_atom": -0.735, "structure_is_from": "the Materials Project"}], "energy_above_that_mixture_meV_per_atom": 22}, "structure": {"cell": {"a": 14.821, "b": 4.631, "c": 9.834, "beta": 121.97}, "sites": [["Tl", "4i", 0.3734, 0, 0.3161], ["Pb", "2a", 0, 0, 0], ["I", "4i", 0.0723, 0, 0.3686], ["I", "4i", 0.3281, 0, 0.9217]], "relaxed_in": "r²SCAN+rVV10", "before_relaxation": {"source": "a calculated one from the Alexandria database", "space_group": "C2/m", "cell": {"a": 16.718, "b": 4.752, "c": 9.38, "beta": 117.92}, "sites": [["Tl", "4i", 0.2913, 0, 0.3168], ["Pb", "2a", 0, 0, 0], ["I", "4i", 0.107, 0, 0.3911], ["I", "4i", 0.3625, 0, 0.9932]]}}, "notes_on_the_results": {"notes": ["DFT reaches this structure both by itself and after a learned potential has taken the relaxation's first steps. No distortion of lower symmetry was looked for, except any that an order of spins or orbitals brings, so the crystal may be unstable against one.", "The crystal's relaxation moved far from the starting structure.", "Through its 7 I, Tl shares faces with 3 Tl, edges with 4 Tl and 3 Pb, and corners with 4 Pb. Through its 6 I, Pb shares edges with 6 Tl and 2 Pb, and corners with 8 Tl.", "Another structure of this formula, one from Alexandria in space group Cmmm, lies 21 meV per atom above the crystal.", "No moments survive from a start with parallel spins.", "The band gap is direct, at the zone-boundary point k = (1, 0, −0.5). Here k is in the reciprocal axes of the conventional cell."], "on_the_method": {"known_error": "On compounds with a large volume per atom in our tests, it missed measured formation enthalpies by 0.06 eV per atom and volumes by 1.7% on average. Its competing phases and elements may have used any of our builds. Put on one zero, their energies agreed within 0.13 meV per atom in nine of ten, but about one magnetic run in fifty ended in another state."}}, "run_times": {"relaxation_and_ground_state": ["The learned potential PET-MAD, first guess at the structure, which DFT may not use (7 atoms): 15 s on 4 vCPUs (AMD EPYC).", "r²SCAN+rVV10 single point, 3 runs (7 atoms): from 14 s (24 k-points) to 26 s (36 k-points, spin-polarised) on 4 vCPUs (Intel Xeon), summing to 66 s.", "r²SCAN+rVV10 relaxation, 4 runs (7 atoms): from 15 s (24 k-points, 2 steps) to 41 s (24 k-points, 11 steps) on 4 vCPUs (Intel Xeon), summing to 2.1 min.", "r²SCAN+rVV10 relaxation (7 atoms, 144 k-points, 5 steps): 12 s on 16 vCPUs (AMD EPYC).", "r²SCAN+rVV10 single point with band energies (7 atoms, 36 k-points, bands at 87 k-points): 16 s on 16 vCPUs (Intel Xeon).", "r²SCAN+rVV10 single point with band energies (7 atoms, 36 k-points, bands at 18 k-points): 16 s on 4 vCPUs (Intel Xeon).", "r²SCAN+rVV10+SOC single point with band energies, 2 runs (7 atoms, 24 k-points): 6 s (bands at 10 k-points) and 11 s (with a search for the band edges over many further k-points) on 16 vCPUs.", "Together these used 27 vCPU-minutes."]}}